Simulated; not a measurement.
{"fragment": "CH3OH", "formula": "CH4O", "face": "Ni₂Al₃(10-11)", "about": "Part of a network of reactions for the thermal atomic layer deposition of Ni2Al3 on itself. The slab was cut from the crystal at rev-vdW-DF2's lattice (a = 4.023, c = 4.895 Å), and is 8.5 Å thick, with its lowest 56% of atoms held and Al outermost. In rev-vdW-DF2 it had the lowest surface energy of 27 endings of 9 low-index faces that aren't polar, each in its smallest cell, at chemical potentials midway between those of the film's equilibria with its two neighbouring solids. In rev-vdW-DF2's tests of this slab with Cl, CO and an adatom, a finer k-mesh than the energies' moved an energy of adsorption by up to 0.01 eV (0.9%), a wider cell (where the site was the same) by 0.01 eV (0.9%), and more held layers by 0.04 eV (2.9%), where the percentages are of those energies' mean size.", "method": "Plane-wave PAW DFT. rev-vdW-DF2 made the structures and vibrations, from starts that learned potentials proposed, and r²SCAN+rVV10, optB88-vdW and RPBE are single points on those structures. optB88-vdW is close kin to rev-vdW-DF2, so their agreement shows little, and RPBE has no dispersion, so it binds large fragments too weakly. A star marks what is adsorbed. Each fragment is alone in its cell on a clean face, where a film that grows is crowded and rough. Energies are electronic, with no zero-point energy unless they say so. The slab is Al60Ni30, with its lowest 50 atoms held, in a cell of 1.21 nm² by 25 Å, with a dipole correction. Its k-mesh is 2×2 shifted for structures and 3×3 for energies, which are extrapolated from a Gaussian smearing of 0.2 eV. Each energy had a search for lower electronic states. rev-vdW-DF2's also tested for a magnet, and the other methods have spin only where it found one. Free molecules and solids were relaxed in rev-vdW-DF2 too, in cells and meshes of their own, and each method has one cutoff for them and the slab. Atoms count as bonded within 1.22 times the sum of their covalent radii plus 0.1 Å, and hollows of different stacking aren't told apart. Wavenumbers are with the slab held still, so by the reduced mass the stretch of a bond to one of its atoms is too low, by up to about half where that atom is much the lighter.", "search": "The learned potential PET-MAD relaxed 40 starts, which were made by docking it at random sites. It then tried 16 changes to the lowest. Another learned potential relaxed 96 more starts. DFT relaxed 4 of the proposed structures.", "known_errors": ["Against 9 binding energies of H, O and small molecules on Ru, Rh and Ir, derived from measurements, the mean absolute error was 0.33 eV (29% of the mean size) in rev-vdW-DF2, 0.49 (43%) in r²SCAN+rVV10, 0.33 (29%) in optB88-vdW and 0.29 (25%) in RPBE. In rev-vdW-DF2, all of them were too strong. RPBE's error is mostly that of NH₃ and two alkanes, which it binds too weakly or not at all. In rev-vdW-DF2, 7 differences between them of over 0.2 eV (0.61 on average) were 25% off, and 100% had the right sign. So rev-vdW-DF2 missed our pass mark (0.2 eV and 25%, with differences under 50% off and 85% right in sign). Trends between faces are barely tested. No measured case had a halogen, a precursor or a large ligand, or was on Mo or a compound.", "A random 75 early fragments were searched again, about three times as hard and from another seed. In rev-vdW-DF2 that found a state over 0.1 eV lower (3% of a mean formation energy) in 6 of them, by at most 0.8 eV. The larger ones among them had had about 50 to 65 starts on PET-MAD, where later ones have 112."], "adsorption_energy_eV": {"reaction": "CH3OH(g) → CH3OH*", "rev-vdW-DF2": -0.93, "r²SCAN+rVV10": -1.03, "optB88-vdW": -0.96, "RPBE": -0.46, "range": "0.57 eV, 67% of their mean size (0.10 eV without RPBE)", "signs": "agree"}, "formation_energy_eV": {"reaction": "CH4(g) + H2O(g) → CH3OH* + H2(g)", "rev-vdW-DF2": 0.24, "r²SCAN+rVV10": 0.25, "optB88-vdW": 0.19, "RPBE": 0.83, "range": "0.64 eV, 170% of their mean size (0.06 eV without RPBE)", "signs": "agree"}, "desorption": {"about": "Whole, by detailed balance with an ideal gas, assuming that every collision sticks with no barrier, on 15 sites a nm². It may react sooner. The adsorbate's atoms vibrate harmonically on a rigid slab, with imaginary modes and those under 50 cm⁻¹ raised to that, which understates the entropy of what is loosely bound.", "°C": [200, 300, 400], "rev-vdW-DF2_zero_point_change_on_adsorbing_eV": 0.04, "free_energy_of_adsorption_at_10_Pa_eV": {"rev-vdW-DF2": [0.25, 0.48, 0.71], "r²SCAN+rVV10": [0.15, 0.38, 0.61], "optB88-vdW": [0.22, 0.46, 0.69], "RPBE": [0.72, 0.95, 1.18]}, "log10_rate_constant_per_s": {"rev-vdW-DF2": [6.8, 8.3, 9.4], "r²SCAN+rVV10": [5.8, 7.5, 8.7], "optB88-vdW": [6.5, 8.1, 9.2], "RPBE": [11.8, 12.5, 12.9], "range": [6.0, 5.0, 4.2], "range_without_RPBE": [1.0, 0.8, 0.7]}}, "in_rev-vdW-DF2": {"bonded": "O to 1 Al", "bonds_to_the_slab_Å": {"O5–Al(s)": [2.0]}, "own_bonds_Å": {"C1–H2": 1.1, "C1–H3": 1.1, "C1–H4": 1.09, "C1–O5": 1.46, "O5–H6": 0.99}, "bader_charge_e": -0.16, "bader_charges_e": {"C1": 0.42, "H2": 0.03, "H3": 0.04, "H4": 0.05, "O5": -1.23, "H6": 0.54}, "work_function_eV": {"clean": 3.87, "with_it": 3.31}, "largest_move_of_a_slab_atom_Å": 0.2, "wavenumbers_cm-1": "46 76 103 149 183 283 498 947 1060 1132 1300 1410 1433 1442 2950 3031 3062 3265", "poses_and_their_eV_above_it_on_the_structures_mesh": [["O to 1 Al", 0.0], ["O to 1 Al", 0.04], ["O to 1 Al", 0.09]], "structure_Å": "C1 0.00 0.00 3.11; H2 0.92 -0.58 2.98; H3 0.01 0.56 4.05; H4 -0.87 -0.66 3.06; O5 -0.15 0.94 2.01; H6 0.60 1.59 2.00; Al(s) -0.44 0.41 0.10"}, "run_times": ["a search for a fragment's poses with the learned potential PET-MAD (96 atoms): 294 s on 16 vCPUs (Intel Xeon).", "relaxations with a learned potential, and not DFT (96 atoms): 23 s on one shared H100.", "rev-vdW-DF2 relaxation of a slab, 5 runs (90 to 96 atoms): 31 to 339 s each on 16 vCPUs (AMD EPYC, Intel Xeon).", "rev-vdW-DF2 single point on a slab, with a search for lower electronic states, 3 runs (90 to 96 atoms): 43 to 650 s each on 16 vCPUs (Intel Xeon).", "r²SCAN+rVV10 single point on a slab, with a search for lower electronic states, 2 runs (90 to 96 atoms): 135 to 242 s each on 16 vCPUs (AMD EPYC).", "optB88-vdW single point on a slab, with a search for lower electronic states, 2 runs (90 to 96 atoms): 32 to 74 s each on 16 vCPUs (AMD EPYC, Intel Xeon).", "RPBE single point on a slab, with a search for lower electronic states, 2 runs (90 to 96 atoms): 42 to 51 s each on 16 vCPUs (AMD EPYC, Intel Xeon).", "rev-vdW-DF2 force constants of an adsorbate by finite differences in the DFT code (96 atoms): 1,749 s on 16 vCPUs (Intel Xeon)."]}